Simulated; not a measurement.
{"formula": "MgHfCo2", "space_group": "P4/mmm", "property": "magnetic ground state among collinear orders", "method": {"name": "r²SCAN", "program": "dft", "known_error": "On metals of V to Ni other than oxides and halides in our tests, it told rightly whether a magnet has a net moment or is an antiferromagnet in 82 of 96, made strong magnets' net moments 14% too large on average, and gave moments to 13 of 22 that have no magnetic order. Its competing phases and elements may have used any of our builds. Put on one zero, their energies agreed within 0.13 meV per atom in nine of ten, but about one magnetic run in fifty ended in another state."}, "notes": ["The moments are spins alone, and a site's is that within a sphere whose radius is about 0.4 of its atom's shortest bond.", "The values with spin–orbit coupling rest on a further run, with no atom moved and the spins started along c. All the others leave it out.", "r²SCAN puts the magnetic metals Cr, Fe and Co too low in energy beside many of their compounds, so one that has been made can seem unstable, most of all where that element is among its competing phases.", "Plain r²SCAN's moments in the antiferromagnetic metals that we tested were about right where the measured ones are large, but 1 to 2 μB too high where those are about 2 μB or less. Plain r²SCAN also gives moments, small or large, to many metals that have no magnetic order."], "caution": "Some of these results are doubtful; see the notes after them.", "structure": {"cell": {"a": 3.142, "c": 6.104}, "sites": [["Mg", "1a", 0, 0, 0], ["Hf", "1b", 0, 0, 0.5], ["Co", "2h", 0.5, 0.5, 0.2603]], "relaxed_in": "r²SCAN", "starting_structure": "a calculated one from the Alexandria database"}, "values": {"magnetic_order": "antiferromagnetic", "kind_of_order_is_decided_in_this_method": true, "net_moment_μB_per_formula_unit": 0.0, "site_moments_μB": {"Co": [1.26, -1.26]}, "with_spin_orbit": {"sizes_of_spin_moments_μB": {"Co": 1.25}}, "without_it_on_the_same_k_points": {"sizes_of_spin_moments_μB": {"Co": 1.26}}, "list_of_orders": [{"order": "the ground state's order (spins opposed in all of the Co–Co pairs at 2.97 Å, none at 3.10 Å and all at 3.21 Å)", "energy_meV_per_magnetic_atom": -123}, {"order": "spins opposed in none of the Co–Co pairs at 2.97 Å, none at 3.10 Å and all at 3.21 Å", "energy_meV_per_magnetic_atom": -88}, {"order": "spins opposed in none of the Co–Co pairs at 2.97 Å, half at 3.10 Å and all at 3.21 Å", "energy_meV_per_magnetic_atom": -70}, {"order": "spins opposed in all of the Co–Co pairs at 2.97 Å, half at 3.10 Å and all at 3.21 Å", "energy_meV_per_magnetic_atom": -49}, {"order": "parallel spins (0.9 μB on Co)", "energy_meV_per_magnetic_atom": 0}]}, "ground_state": {"method": "r²SCAN", "program": "dft", "energy_above_hull_meV_per_atom": 66}, "notes_on_the_results": {"notes": ["By their coarse meshes of k-points, the list's energies can be several meV off.", "Spins are opposed in all of the Co–Co pairs at 2.93 Å and in none at 3.14 Å. The spins form alternating (001) layers, 2.9 to 3.2 Å apart.", "This is the lowest state found from 13 collinear starts. The list's distances and energies, per Co, are from rougher runs with fewer k-points, on the structure relaxed from parallel spins. With the two compared states relaxed and with the full k-points, this state lies 132 meV per Co below parallel spins. The list leaves out further states, from −29 up."]}}